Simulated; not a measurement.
{"formula": "GeVO4", "space_group": "I4_1md", "property": "surface energy and band edges", "of": {"face": "(3 1 0)", "terminations": ["2 O, with 2 O at 0.21 Å, GeV at 0.39 Å and 2 O at 0.78 Å beneath it as cut", "2 O, with GeV at 1.17 Å beneath it as cut"]}, "method": {"name": "r²SCAN+U (U = 1 eV on V) on a slab, with HSE06 for the band edges that are marked so", "program": "dft", "known_error": "Magnets with a gap are untested, and on ten faces of other crystals ionisation energies were on average 0.8 eV too low in r²SCAN and 0.4 eV off in HSE06, and up to 1.7 and 1.1 too low. No slab in those tests had a U."}, "notes": ["The slab was started in the crystal's magnetic order, and no other was tried at the face.", "The band edges are the crystal's own, and leave out the face's states in the gap, which either side may hold.", "The moments are sizes, for each element's outermost atoms, however deep those lie. Each is within a sphere whose radius is about 0.4 of its atom's shortest bond, so a change in that bond at the face changes the value by that alone.", "The cut isn't flat, but goes round some atoms.", "The cut breaks 6.9 Ge–O (1.91 Å) and 6.9 V–O (1.88 Å) bonds per nm², for the two new faces together.", "The slab's two sides differ, so its energy and stress are their means, and any pair of numbers is in the order of the terminations.", "The slab is bare and stoichiometric. A learned potential (PET-OMat) chose its cut and starting positions, from which r²SCAN+U relaxed it, with its middle held. A reconstruction may have been missed.", "The remaining notes are on the crystal's structure and ground state.", "r²SCAN+U can choose the wrong magnetic order, or give one to a crystal that really has none.", "A U can give moments to a compound with one d electron that really has none, as it does the metal SrVO₃, and VO₂, whose ions really pair."], "caution": "Some of these results are doubtful; see the notes after them.", "values": {"mean_surface_energy_J_per_m2": 1.07, "ionisation_energy_eV": [7.15, 7.12], "electron_affinity_eV": [5.65, 5.63], "ionisation_energy_hse06_eV": [8.21, 8.09], "electron_affinity_hse06_eV": [5.37, 5.25], "filled_surface_states_above_valence_top_eV": 1.01, "mean_tensile_surface_stress_averaged_over_directions_N_per_m": 1.9, "outer_atoms_move_out_from_slab_middle_A": [{"O": 0.23}, {"O": -0.05}], "moment_within_spheres_of_topmost_atoms_μB": [{"V": 0.74}, {"V": 0.77}], "their_moment_within_spheres_in_the_crystal_μB": [{"V": 0.82}, {"V": 0.81}]}, "structure": {"cell": {"a": 6.237, "c": 5.897}, "sites": [["Ge", "4a", 0, 0, 0], ["V", "4a", 0, 0, 0.4977], ["O", "8b", 0, 0.1944, 0.2452], ["O", "8b", 0, 0.1993, 0.7611]], "relaxed_in": "r²SCAN+U (U = 1 eV on V)", "starting_structure": "a calculated one from the Alexandria database", "slab": {"atoms": 216, "thickness_A": 17.8, "surface_cell": {"a": 10.29, "b": 11.79, "gamma": 106.6}}}, "ground_state": {"method": "r²SCAN+U", "program": "dft", "energy_above_hull_meV_per_atom": 0, "magnetic_order": "antiferromagnetic"}, "notes_on_the_results": {"notes": ["In HSE06 the crystal and the slab may have their open shells in different states, so its band edges are less sure.", "In the slab's middle, the orbitals that have a U started from the crystal's own filling. Near its faces they went on from a thinner slab's, which had started from that too. The free atoms were slightly shaken. Some or all of the outer V ions ended in another filling than the crystal's. The outer ions' other fillings weren't searched, and one may lie lower."]}, "run_times": {"this_property": ["The learned potential PET-OMat, first guess at the structure, which DFT may not use (24 atoms): 8 s on 4 vCPUs (Intel Xeon).", "The learned potential PET-OMat, screening and relaxations of candidate slabs, 5 runs: from 14 s (at most 96 atoms) to 4.1 min (at most 200 atoms, 1 face) on 16 vCPUs, summing to 14 min.", "r²SCAN+U relaxation in a fixed cell (96 atoms, 4 k-points, spin-polarised, cell with vacuum, 9 steps): 6.8 min on 16 vCPUs (Intel Xeon).", "r²SCAN+U relaxation in a fixed cell (24 atoms, 72 k-points, spin-polarised, 6 steps): 5 s on one H100 GPU.", "r²SCAN+U relaxation in a fixed cell (24 atoms, 52 k-points, spin-polarised, 6 steps): 3.5 min on 4 vCPUs (Intel Xeon Platinum 8259CL).", "r²SCAN+U single point, 3 runs (24 atoms, spin-polarised): from 65 s (72 k-points) to 2.4 min (162 k-points) on 4 vCPUs (Intel Xeon), summing to 4.8 min.", "r²SCAN+U single point (96 atoms, 16 k-points, spin-polarised, cell with vacuum): 9.4 min on 16 vCPUs (Intel Xeon).", "r²SCAN+U single point (24 atoms, 176 k-points, spin-polarised): 5 s on one H100 GPU.", "r²SCAN+U relaxation in a fixed cell, 9 runs (spin-polarised): from 53 s (24 atoms, 72 k-points, 6 steps) to 22 min (216 atoms, 6 k-points, cell with vacuum, 7 steps) on 16 vCPUs, summing to 57 min.", "r²SCAN+U single point, 11 runs (spin-polarised): from 20 s (24 atoms, 72 k-points) to 11 min (216 atoms, 4 k-points, cell with vacuum) on 16 vCPUs, summing to 42 min.", "r²SCAN+U single point with band energies, 3 runs (spin-polarised, cell with vacuum): from 7.8 min (120 atoms, 18 k-points, bands at 22 k-points) to 20 min (216 atoms, 9 k-points, bands at 14 k-points) on 16 vCPUs (AMD EPYC), summing to 39 min.", "r²SCAN+U single point with band energies (24 atoms, 32 k-points, bands at 1 k-point, spin-polarised): 21 s on 4 vCPUs (AMD EPYC).", "HSE06 single point with band energies (24 atoms, 32 k-points, bands at 2 k-points, spin-polarised): 86 s on 16 vCPUs (Intel Xeon).", "HSE06 single point, 2 runs (4 k-points, spin-polarised, cell with vacuum): 2.0 h (96 atoms) and 5.4 h (144 atoms) on 32 vCPUs.", "HSE06 single point, unfinished (72 atoms, 8 k-points, spin-polarised, cell with vacuum): 20 h on 16 vCPUs (AMD EPYC).", "Together these used 603 vCPU-hours and 10 s of an H100.", "These runs were for 3 cuts of its faces together."]}}